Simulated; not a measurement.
{"formula": "Y2FeGa3", "space_group": "P6_3/mmc", "property": "magnetic ground state among collinear orders", "method": {"name": "r²SCAN", "program": "dft", "known_error": "On metals of V to Ni other than oxides and halides in our tests, it told rightly whether a magnet has a net moment or is an antiferromagnet in 82 of 96, made strong magnets' net moments 14% too large on average, and gave moments to 13 of 22 that have no magnetic order. Its competing phases and elements may have used any of our builds. Put on one zero, their energies agreed within 0.13 meV per atom in nine of ten, but about one magnetic run in fifty ended in another state."}, "notes": ["The moments are spins alone, and a site's is that within a sphere whose radius is about 0.4 of its atom's shortest bond.", "r²SCAN puts the magnetic metals Cr, Fe and Co too low in energy beside many of their compounds, so one that has been made can seem unstable, most of all where that element is among its competing phases.", "Plain r²SCAN's moments in the antiferromagnetic metals that we tested were about right where the measured ones are large, but 1 to 2 μB too high where those are about 2 μB or less. Plain r²SCAN also gives moments, small or large, to many metals that have no magnetic order."], "caution": "Some of these results are doubtful; see the notes after them.", "values": {"magnetic_order": "antiferromagnetic", "kind_of_order_is_decided_in_this_method": true, "net_moment_μB_per_formula_unit": 0.0, "site_moments_μB": {"Y": [0.04, -0.04], "Fe": [2.79, -2.79]}, "list_of_orders": [{"order": "the ground state's order (spins opposed in all of the Fe–Fe pairs at 4.27 Å and 2/3 at 5.51 Å)", "energy_meV_per_magnetic_atom": -70}, {"order": "spins opposed in half of the Fe–Fe pairs at 4.27 Å and none at 5.51 Å", "energy_meV_per_magnetic_atom": -34}, {"order": "spins opposed in half of the Fe–Fe pairs at 4.27 Å and 2/3 at 5.51 Å", "energy_meV_per_magnetic_atom": -34}, {"order": "spins opposed in all of the Fe–Fe pairs at 4.27 Å and none at 5.51 Å", "energy_meV_per_magnetic_atom": -29}, {"order": "parallel spins", "energy_meV_per_magnetic_atom": 0}]}, "structure": {"cell": {"a": 5.516, "c": 8.534}, "sites": [["Y", "4f", "1/3", "2/3", 0.0582], ["Fe", "2a", 0, 0, 0], ["Ga", "6h", 0.835, 0.67, 0.25]], "relaxed_in": "r²SCAN", "starting_structure": "a calculated one from the Alexandria database"}, "ground_state": {"method": "r²SCAN", "program": "dft", "energy_above_hull_meV_per_atom": 134}, "notes_on_the_results": {"notes": ["By their coarse meshes of k-points, the list's energies can be several meV off.", "Spins are opposed in all of the Fe–Fe pairs at 4.27 Å and in 2/3 at 5.52 Å. The spins form alternating (102) layers, 3.2 Å apart.", "This is the lowest state found from seven collinear starts. The list's distances and energies, per Fe, are from rougher runs with fewer k-points, on the structure relaxed from parallel spins. With the two compared states relaxed and with the full k-points, this state lies 71 meV per Fe below parallel spins. The list leaves out further states, from −23 up.", "By our own fit to the orders' energies, the couplings compete. So a non-collinear order, which this search leaves out, is likely to be lower."]}}